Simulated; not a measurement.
{"formula": "Mo2N", "space_group": "I4_1/amd", "property": "dilute substitutional solute", "of": {"solute": "Au"}, "method": {"name": "r²SCAN supercell, relaxed in a fixed cell and corrected for its strain", "program": "dft", "known_error": "In pure non-magnetic metals, plain r²SCAN missed 22 measured heats of solution by 0.13 eV on average and up to 0.5, 32 changes of volume by 0.6 Å³ and up to 3.8, with transition metals' the worst, and 18 bindings with a vacancy by 0.07 eV and up to 0.2, and all three heats at saturation were 0.3 to 0.7 eV too high; no compound was checked."}, "notes": ["One atom of Au took the place of one of Mo or N in a supercell of 72 atoms that repeats every 9.9 Å, and the atoms were relaxed in the fixed cell. Each of two unlike sites was calculated.", "No site between the atoms was calculated. Each relaxation kept its starting symmetry, so a lower form with less would have been missed. Zero-point motion and the entropy of vibrations are left out.", "The remaining notes are on the crystal's structure and ground state.", "A real form can lie above another if it is made at high pressure or temperature. DFT can also misrank two forms, as r²SCAN puts rutile above anatase, and hcp Co above bcc."], "caution": "The crystal's structure or ground state is in some doubt; see the notes after the results.", "values": {"replaces": "Mo", "heat_of_solution_from_its_element_eV": 1.92, "chemical_potential_of_the_replaced_atom_for_that_heat_from_its_element_eV": 0.0, "heat_of_solution_at_saturation_eV": 1.92, "change_of_volume_Å3_per_solute_atom": 5.5}, "structure": {"origin_choice": 2, "cell": {"a": 4.256, "c": 7.922}, "sites": [["Mo", "8e", 0, 0.25, 0.1386], ["N", "4a", 0, 0.75, 0.125]], "relaxed_in": "r²SCAN", "starting_structure": "a measured one from the Crystallography Open Database"}, "ground_state": {"method": "r²SCAN", "program": "dft", "energy_above_hull_meV_per_atom": 44, "magnetic_order": "none"}, "notes_on_the_results": {"notes": ["Its heat of solution on Mo is 1.92 eV, counted from fcc Au (space group Fm-3m). That is for the growth of the host that favours the solute most, with a chemical potential, counted from the element at 0 K, of 0.00 eV for Mo, in equilibrium with solid Mo₅N₆ (structure by analogy). It would be 6.09 eV on N, in the growth that favours each. None of the compounds of Au that were calculated would form first in that growth, so the heat at saturation is the same. The higher that is, the less dissolves. The host lies 44 meV per atom above its competing phases, which set the chemical potentials. Its own atoms' are on average that much higher, and one element's may be several times that, which would shift the heats.", "Relaxing moves the nearest atoms: 3 N by between 0.13 Å inwards and 0.15 Å outwards. By the cell's stress and the host's bulk modulus, each atom of Au would swell the crystal by 5.5 Å³, or 46% of a mean atom's volume. For the fixed cell's strain, 0.02 eV has been taken off its energy there. No moment was put on the solute.", "The remaining notes are on the crystal's structure and ground state.", "Another structure of this formula, one built by analogy with a form of Tc₂N, in space group P6_3/mmc, lies 25 meV per atom below the crystal."]}, "run_times": {"this_property": ["Choice of a supercell: 2 s on 16 vCPUs (Intel Xeon).", "r²SCAN single point, 9 runs: from 18 s (6 atoms, 2,160 k-points) to 5.3 min (72 atoms, 180 k-points) on 16 vCPUs (AMD EPYC), summing to 25 min.", "r²SCAN relaxation in a fixed cell, 4 runs (72 atoms, 3×3×3 k-mesh): from 2.3 min (8 steps) to 5.0 min (13 steps) on 16 vCPUs (AMD EPYC), summing to 13 min.", "Together these used 10 vCPU-hours.", "Its runs, timed or not, include those on the perfect crystal, but not any shared ones behind its elements' energies and its competing phases."]}}